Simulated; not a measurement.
{"formula": "SrCoSeO6", "space_group": "C2", "property": "orbital make-up of the electronic states", "method": {"name": "r²SCAN+U (U = 2.3 eV on Co), with Löwdin's projections of the states", "program": "our DFT code", "known_error": "In our tests on eleven compounds of Cr to Ni, VASP's U, which acts on other orbitals than our DFT code's, gave the d states 1 to 9 points more of the valence edge, in one made the lowest empty state another band's, and moved the d states' centre up by up to 0.4 eV and the anion's p down by up to 0.6 in the five where those were compared, while another choice of orbitals often changes a share by 10 to 60% of itself."}, "notes": ["Our DFT code projects the states on free atoms' orbitals, made orthogonal by Löwdin's method, and our own script averages over energy, so counts and shares are approximate.", "A shell's centre is the mean energy of the middle 80% of its filled states, over all its element's atoms, and its marks are the means around their 10% and 90% points. Its count includes its share of the bonds, so a formally empty shell has one too.", "What a shell has below the lowest energy that is counted, as in the 2s bands of N, O and F, is left out, so its count can be short.", "Energies are from the valence-band top, and states are counted down to −12 eV. A shell may have gaps between its marks, so its centre is a mean and needn't be a level. Weight in a distant band can pull a mark far out, and the centre too.", "The U lowers the filled states of the shell that it acts on and raises the empty ones, so these figures depend on its size.", "The shares of the highest filled and the lowest empty state are means over any states that are degenerate with them. Those within 0.3 eV can differ, since a flatter band nearby can outweigh that state.", "The rest of the states lies in shells that aren't named, such as most elements' outer s, or in no orbital, as between the atoms. Most metals' empty p shells aren't projected on, so their neighbours' counts and shares take in part of that weight.", "The empty d shell of Sr is projected on for the shares, and not for the counts.", "The d shell of Sr is wide enough to take in part of the neighbours' states, so its weight in the filled states can be too high.", "These states are calculated without spin–orbit coupling, which would split Se 4p.", "The remaining notes are on the crystal's structure and ground state.", "The crystal's structure is within 0.1 Å of space group P312.", "In our tests on oxides, the gap in r²SCAN with a U missed measured ones by 0.5 eV on average, and was about as often too wide as too narrow.", "r²SCAN+U can choose the wrong magnetic order, or give one to a crystal that really has none.", "With a U, an order of the d orbitals can distort a crystal far more than it really does."], "caution": "The crystal's structure or ground state is in some doubt; see the notes after the results.", "values": {"filled_shells": {"Co 3d": {"electrons_per_atom": 6.9, "centre_eV": -3.29, "lower_mark_eV": -5.9, "upper_mark_eV": -0.6}, "Se 4p": {"electrons_per_atom": 1.4, "centre_eV": -6.36, "lower_mark_eV": -6.9, "upper_mark_eV": -3.7}, "O 2p": {"electrons_per_atom": 4.9, "centre_eV": -2.75, "lower_mark_eV": -6.2, "upper_mark_eV": -0.7}}, "shares_within_0.3_eV_of_the_valence_band_top_percent": {"O 2p": 71, "Co 3d": 27, "Sr 4d": 1, "the rest": 1}, "shares_within_0.3_eV_of_the_conduction_band_bottom_percent": {"Co 3d": 74, "O 2p": 24, "Sr 4d": 1, "the rest": 2}, "shares_of_the_highest_filled_state_percent": {"O 2p": 73, "Co 3d": 25, "the rest": 1}, "shares_of_the_lowest_empty_state_percent": {"Co 3d": 75, "O 2p": 20, "Sr 4d": 1, "the rest": 4}, "other_spins_edge_below_the_valence_band_top_eV": 0.14, "other_spins_edge_above_the_conduction_band_bottom_eV": 0.32, "top_and_bottom_have_opposite_spins": false}, "structure": {"cell": {"a": 4.886, "b": 8.361, "c": 5.428, "beta": 90.7}, "sites": [["Sr", "2a", 0, 0, 0], ["Co", "2b", 0, 0.3296, 0.5], ["Se", "2b", 0, 0.6683, 0.5], ["O", "4c", 0.1179, 0.5067, 0.689], ["O", "4c", 0.1824, 0.808, 0.6902], ["O", "4c", 0.1986, 0.1918, 0.6909]], "relaxed_in": "r²SCAN+U (U = 2.3 eV on Co)", "starting_structure": "a calculated one from the Alexandria database"}, "ground_state": {"method": "r²SCAN+U", "program": "our DFT code", "energy_above_hull_meV_per_atom": 135, "magnetic_order": "ferromagnetic", "kind_of_order_is_decided_in_this_method": false}, "notes_on_the_results": {"notes": ["The remaining notes are on the crystal's structure and ground state.", "The crystal's relaxation began in space group P312 with 9 atoms in the primitive cell, and didn't keep that symmetry.", "The magnetic order is undecided, since the lowest states are too close to rank with confidence.", "The gap depends on the order: in r²SCAN+U and on the same k-points, another state, with opposed spins and no net moment, has a gap that is 0.10 eV wider.", "The electrons with a U may settle in several states, and this is the lowest that a search found in this cell."]}, "run_times": {"this_property": ["Our DFT code, r²SCAN+U single point with density of states, 2 runs (9 atoms, 180 k-points, 1,690-point k-mesh for the density of states, spin-polarised): 57 to 66 s each on 16 vCPUs (AMD EPYC).", "Of these, the runs added for the analysis of the shells (methods run: r²SCAN+U) used 15 vCPU-minutes.", "Of these, the runs added for the analysis of the band edges (methods run: r²SCAN+U) used 18 vCPU-minutes.", "A calculation may also rest on runs that weren't added for it."]}}